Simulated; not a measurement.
{"formula": "SmRu2", "space_group": "P6_3/mmc", "property": "Raman spectrum", "method": {"name": "harmonic modes at Γ, from force constants by displacements in r²SCAN", "program": "Our DFT code, with our own scripts for the modes and their symmetries", "known_error": "In our tests on 8 metals, half of 23 measured Raman lines were met within 2.1%, but three were 13 to 15% off."}, "notes": ["The lines' areas aren't calculated.", "Scattering by magnons is left out.", "The k-points can move a metal's low modes far: in our tests a denser mesh raised one by half in one metal, and made a large imaginary one real in another.", "Our tests of these vibrations against measurement had no crystal with a partly filled 4f shell in the core.", "The remaining notes are on the crystal's structure and ground state.", "Sm is calculated as trivalent, with its 4f electrons held in the core, so their moment and levels are left out. Its PAW file is pslibrary's, regenerated with an added f projector that was set by agreement with VASP."], "caution": "Some of these results are doubtful; see the notes after them.", "structure": {"cell": {"a": 5.261, "c": 9.059}, "sites": [["Sm", "4f", "1/3", "2/3", 0.0668], ["Ru", "2a", 0, 0, 0], ["Ru", "6h", 0.8306, 0.6612, 0.25]], "relaxed_in": "r²SCAN", "starting_structure": "a calculated one from the Materials Project"}, "values": {"lines_allowed_by_symmetry": 7, "strongest_line_cm-1": null, "strongest_line_percent_of_area": null, "strongest_line_efficiency_1e-9_per_cm_per_sr": null, "total_efficiency_1e-9_per_cm_per_sr": null, "lines": [{"frequency_cm-1": 64, "symmetry": "E2g", "kinetic_energy_and_motion": "Ru 100%"}, {"frequency_cm-1": 82, "symmetry": "E2g", "kinetic_energy_and_motion": "Ru 56%, Sm 44%"}, {"frequency_cm-1": 123, "symmetry": "A1g", "kinetic_energy_and_motion": "Sm 98%"}, {"frequency_cm-1": 128, "symmetry": "E1g", "kinetic_energy_and_motion": "Sm 100%"}, {"frequency_cm-1": 154, "symmetry": "E1g", "kinetic_energy_and_motion": "Ru 100%"}, {"frequency_cm-1": 169, "symmetry": "E2g", "kinetic_energy_and_motion": "Sm 56%, Ru 44%"}, {"frequency_cm-1": 224, "symmetry": "A1g", "kinetic_energy_and_motion": "Ru 98%"}], "optical_modes_by_where_symmetry_allows_them": {"Raman": "2A1g + 2E1g + 3E2g", "infrared": "2A2u + 3E1u", "neither Raman nor infrared": "A2g + 2B1g + B1u + 3B2u + 3E2u"}}, "ground_state": {"method": "r²SCAN", "program": "our DFT code", "energy_above_hull_meV_per_atom": 0, "magnetic_order_without_4f_moments": "antiferromagnetic", "kind_of_order_is_decided_in_this_method": false}, "notes_on_the_results": {"notes": ["In r²SCAN the crystal has no gap, so any laser would be in resonance.", "The lowest frequency is too near zero to tell whether the crystal would distort, since for such a vibration a real one under 20 cm⁻¹ can't be told from an imaginary one.", "In its harmonic spectrum, by frozen waves, a mode at Γ or on the zone's boundary is too soft, beside the calculation's noise, to be sure of its frequency or that it's real.", "The remaining notes are on the crystal's structure and ground state.", "Learned potentials relaxed some other structures of this formula and put them higher, and DFT didn't calculate them, so one may still be lower.", "The magnetic order is undecided, since the lowest states are too close to rank with confidence. DFT often gives a metal weak moments, outside its 4f shells, that the real one lacks, so this one's may not be real. In the real crystal, ordered 4f spins can induce such weak moments, and set their order.", "The ground state leaves out spin–orbit coupling, which is strong on Ru, and can change or remove the moments, and with them the order and any gap."]}, "run_times": {"this_property": ["Our DFT code, r²SCAN finite-difference Γ-point phonons with their ground state (12 atoms, 600 k-points, spin-polarised): 22 min on 16 vCPUs (Intel Xeon)."]}}